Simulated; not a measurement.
{"title": "Co-reactant's ligand exchange, on α-cristobalite SiO₂(101) with 4.9 single silanols per nm²: first Al(acac)₃ binds at O–H and loses acac as Hacac; and in this step H₂O replaces the grafted group's acac with OH, releasing Hacac, helped by one H₂O from the gas, which passes the proton on", "sort": "co-reactant's ligand exchange", "process": "Steps of this sort occur in a co-reactant's half-cycle of atomic layer deposition. These molecules and this surface are one of many combinations that were calculated for comparison, and need not be a working process.", "equation": "O–Al(acac)₂* + H₂O + H₂O → O–Al(OH)(acac)* + Hacac + H₂O", "notation": "A star marks what is bound to the surface. The atoms before a grafted atom count the surface's hydrogens that its ligands have taken, and it may be bonded to more. acac is acetylacetonato. Energies from the gas include the helping molecule's own adsorption.", "surface": "α-cristobalite SiO₂(101) with 4.9 single silanols per nm², carrying the product of O–H* + Al(acac)₃ → O–Al(acac)₂* + Hacac. Its Al atom is bonded to one O of the face's own", "molecules": ["Al(acac)₃, tris(acetylacetonato)aluminium", "H₂O, water", "Hacac, acetylacetone (enol)"], "series": [{"series": "on α-cristobalite SiO₂(101) with 4.9 single silanols per nm²: first M(acac)₃ binds at O–H and loses acac as Hacac; and in this step H₂O replaces the grafted group's acac with OH, releasing Hacac, helped by one H₂O from the gas, which passes the proton on", "what_changes": "the central atom M", "here": "Al"}, {"series": "on α-cristobalite SiO₂(101) with 4.9 single silanols per nm²: first AlL₃ binds at O–H and loses L as HL; and in this step H₂O replaces the grafted group's L with OH, releasing HL, helped by one H₂O from the gas, which passes the proton on", "what_changes": "the ligand L", "here": "acac"}, {"series": "on α-cristobalite SiO₂(101) with 4.9 single silanols per nm²: first Al(acac)₃ binds at O–H and loses acac as Hacac; and in this step H₂O replaces the grafted group's acac with OH, releasing Hacac, with or without a helper, whose own adsorption counts in energies from the gas", "what_changes": "the helping molecule", "here": "one H₂O from the gas, which passes the proton on"}], "method": {"slab": "The slab was cut from the bulk crystal, with two sheets of tetrahedra. Its lowest layers are held at the bulk's places, and their cut bonds are capped with H. Its top was annealed with the learned potential PET-MAD-S 1.6, and r²SCAN+rVV10 then chose among several forms. The cell has r²SCAN+rVV10's own lattice constants. For this record DFT relaxed all but the 40 held atoms of the slab's 140 (AlSi₃₂C₁₀H₂₉O₆₈), in a periodic cell of 12.86 by 12.86 Å at 99° (1.63 nm²) that is 25 Å high. Any DFT that went into making the slab beforehand, as for its lattice constants, was done in our DFT code, another plane-wave PAW code.", "dft": "Plane-wave PAW DFT in VASP 6.6.1, with a cutoff of 500 eV, the Γ point alone, Gaussian smearing of 0.01 eV and a dipole correction. Each gas is one molecule in a box, at the same cutoff. The PAW datasets are VASP's Al, C_GW_new, H_GW, O_GW_new and Si, whose projectors are applied in real space on slabs. Structures were converged on r²SCAN+rVV10's own forces, to 0.03 eV/Å unless a doubt says otherwise, by our optimiser, in which a learned potential only chooses the next point. Each energy is then a single point from a fresh start, with its total moment held at a whole number. Where a closed shell on a slab had orbitals that polarise easily, or a narrow gap, a start with opposed moments was tried too, and a triplet if that won, if the gap was narrow or, in r²SCAN+rVV10, if one atom had filled and empty levels close together. A molecule with a small gap was tried at other total moments. Other methods began from r²SCAN+rVV10's moments, and on a slab kept an open shell's total. The lowest state is given, and that search can miss a lower one. The values in HSE06-D3(BJ), rev-vdW-DF2 and RPBE are such single points on r²SCAN+rVV10's structures, and not those methods' own minima or saddles. RPBE has no dispersion term, so can put a state that dispersion binds, as it does a large adsorbed molecule, far too high. Short launches in RPBE start each run, seed its spins, and print the charges of r²SCAN+rVV10's orbitals, which they then hold still. Their energies and forces, of which VASP can warn, aren't used.", "search": "Paths were searched with the potential PET-MAD (PET-MAD-S 1.6, learned from r²SCAN without spin), with D3(BJ) added. From 4 choices of reacting atoms it relaxed 280 poses with the bonds half made, tried to climb from 36 of them to saddles, and drove the bonds from 20 other starts, and found 20 paths, repeats included. A second learned potential made 175 further searches for saddles and relaxed 200 poses of the adsorbed gas. The path that is given began as the second potential's proposal. 3 of the lowest paths were then tried in DFT. The record gives one that runs downhill from the gas if there is one, and otherwise the lowest, preferring those without side reactions. A lower path, or another reaction altogether, may exist. Any barrier between the gas and the path's start wasn't searched for in DFT.", "zero_point_terms": "They are harmonic, from the vibrations of 14 atoms at and around the reacting bonds, with all the others held. Each is for r²SCAN+rVV10's own states, and needn't suit a method whose value is between others. None is given for a value whose free molecule isn't wholly among those atoms. DFT's are from central differences of 0.03 Å, which soften the turning of an X–H, so that a free H₂'s or HF's reads up to about 200i cm⁻¹. "}, "known_errors": ["This sort of step missed our check against measurements. Against 4 measured apparent activation energies, of silanes with silica's OH and of water with Al–CH₃, with zero-point terms added, r²SCAN+rVV10 was off by 0.27 eV on average (31% of their mean size), and too low in 2. On the same structures the error was 0.26 eV (30%) in HSE06-D3(BJ), 0.28 eV (33%) in rev-vdW-DF2, 0.48 eV (56%) in RPBE. Of 5 differences over 0.3 eV between those cases, r²SCAN+rVV10 had the right sign in 3, and was off by 0.45 eV (55%) on average. One reference was measured in supercritical CO₂, and one is our slope through two measured rates. No barrier of a metal precursor, or on a nitride, was checked. As a rough test of energies, one molecule's ligand exchanges in r²SCAN+rVV10 released this share of a whole cycle's measured heat, which includes the film's condensation: 72% for Al₂O₃. These checks, and any counts of repeated searches, are from calculations in our DFT code, another code. On our DFT code's structures for 81 cases, VASP's barriers and energies differed from that code's by a mean 0.016 eV in r²SCAN+rVV10 (1.4% of their mean size), by 0.009 eV or less in HSE06-D3(BJ) and RPBE (under 1%), and by 0.031 eV in rev-vdW-DF2 (3%). In the 38 quickest of 64 cases that were repeated whole, r²SCAN+rVV10's values differed by a median 0.013 eV (1%). But three of those searches ended with another path or site, and had values up to fourfold, or 1.5 eV, apart.", "In 97 random steps of this kind, searched with one potential, a second search with twice the tries found a path more than 0.1 eV lower, or one with no barrier, in 16, where barriers averaged 0.9 eV. Three slower ones hadn't ended, and neither search can find a mechanism that wasn't among its routes.", "In our DFT code, a finer k-mesh moved barriers and reaction energies by under 0.01 eV on average (under 1%), and by 0.17 eV at most.", "Energies are electronic ones, extrapolated to no smearing, with no zero-point, thermal or entropy terms and no spin–orbit coupling. They hold for this slab and coverage, and the slab's size wasn't varied for this case."], "reacting_bonds": {"site_and_mechanism": "at the grafted Al, with H₂O passing the proton on", "bonds_to_form": ["H142–O144", "H145–O133", "Al112–O141"], "bonds_to_break": ["O144–H145", "O141–H142"], "bonds_free_to_break_or_stay": ["Al112–O129", "Al112–O133"]}, "outcome": "No saddle was found. The path rose to a shallow minimum 0.68 eV above its start. So as far as it was followed, the step needs only the rise to the products apart. The rest of the way to the gas wasn't calculated.", "values": [{"quantity": "rise with no saddle", "definition": "The energy of the products apart less that of the path's start. r²SCAN+rVV10 found no saddle on the way. The other methods didn't test for one.", "eV": {"r²SCAN+rVV10": 2.01, "HSE06-D3(BJ)": 1.79, "rev-vdW-DF2": 1.8, "RPBE": 0.23}, "agreement": "The slab's 3 methods with dispersion span 0.22 eV, or 11% of r²SCAN+rVV10's value."}, {"quantity": "largest rise", "definition": "Each method's own largest rise from one state to a later one, between the reactants and the products, among the states that it calculated. In r²SCAN+rVV10 it's from the path's start to the products apart.", "eV": {"r²SCAN+rVV10": 2.01, "HSE06-D3(BJ)": 1.79, "rev-vdW-DF2": 1.8, "RPBE": 0.89}, "agreement": "The slab's 3 methods with dispersion span 0.22 eV, or 11% of r²SCAN+rVV10's value."}, {"quantity": "adsorption energy", "definition": "The energy of the path's start less that of the reactants apart. It's negative where the gas binds, before it reacts. Only places near the reacting sites were searched.", "eV": {"r²SCAN+rVV10": -1.05, "HSE06-D3(BJ)": -0.8, "rev-vdW-DF2": -0.88, "RPBE": 0.01}, "agreement": "The slab's 3 methods with dispersion agree on the sign, and span 0.25 eV, or 24% of r²SCAN+rVV10's value.", "zero_point_term_to_add_eV": {"r²SCAN+rVV10": 0.21}}, {"quantity": "reaction energy", "definition": "The energy of the products apart less that of the reactants apart. It's negative where the step releases energy. The surface after was relaxed from this path's end, and may not be in its lowest form.", "eV": {"r²SCAN+rVV10": 0.96, "HSE06-D3(BJ)": 0.99, "rev-vdW-DF2": 0.91, "RPBE": 0.24}, "agreement": "The slab's 3 methods with dispersion agree on the sign, and span 0.08 eV, or 8% of r²SCAN+rVV10's value. RPBE, without dispersion, has the same sign as r²SCAN+rVV10."}, {"quantity": "reaction energy to the lowest product found", "definition": "The same equation's energy, to the lowest product of a separate search over sites and conformers, which a learned potential proposed and DFT relaxed. No path to that product was calculated. This case's series take this value. Its route or site, before it relaxed: at the grafted Al, with H₂O passing the proton on. In it Al112 is bonded to O98, O141, O129 and O133; O141 is bonded to H143 and Al112.", "eV": {"r²SCAN+rVV10": 0.66, "HSE06-D3(BJ)": 0.59, "rev-vdW-DF2": 0.58, "RPBE": -0.1}, "agreement": "The slab's 3 methods with dispersion agree on the sign, and span 0.08 eV, or 12% of r²SCAN+rVV10's value. RPBE, without dispersion, has the opposite sign to r²SCAN+rVV10."}, {"quantity": "reaction energy before anything leaves", "definition": "The energy of the path's end less that of the reactants apart.", "eV": {"r²SCAN+rVV10": -0.36, "HSE06-D3(BJ)": -0.05, "rev-vdW-DF2": -0.23, "RPBE": 0.89}, "agreement": "The slab's 3 methods with dispersion agree on the sign, and span 0.31 eV, or 86% of r²SCAN+rVV10's value. RPBE, without dispersion, has the opposite sign to r²SCAN+rVV10.", "zero_point_term_to_add_eV": {"r²SCAN+rVV10": 0.16}}, {"quantity": "desorption energy of what leaves", "definition": "The energy of the products apart less that of the path's end. It includes the surface's relaxation afterwards, and no barrier to it was searched for.", "eV": {"r²SCAN+rVV10": 1.32, "HSE06-D3(BJ)": 1.04, "rev-vdW-DF2": 1.15, "RPBE": -0.64}, "agreement": "The slab's 3 methods with dispersion agree on the sign, and span 0.28 eV, or 21% of r²SCAN+rVV10's value. RPBE, without dispersion, has the opposite sign to r²SCAN+rVV10."}], "notes": ["HSE06-D3(BJ)'s exact exchange is on VASP's coarser grid (PRECFOCK = Fast). "], "states": {"about": "All of these are r²SCAN+rVV10's, unless a key names another method. An atom's number is its place in the cell, and a bonded neighbour is any atom within about 1.3 times the sum of the covalent radii, which at a saddle can be a mere contact. Energies count from the surface before the step, with any arriving gas far away. Stiff vibrations are the harmonic ones above 1300 cm⁻¹, of the atoms around the reacting bonds alone. A slab's gap and edges are those of the whole thin slab at its k-points, surface states and underside included, so they aren't the material's own. Where a molecule has no bound empty level, its LUMO is a state of its box. The dipole is the whole cell's, and is positive where its positive end is on top. Bader's charges are from VASP's smooth valence density, in basins that critic2 found, and in tests lay up to 0.23 e from those of our DFT code (about 6% of Si's, and 10% of H's). Bader's charges are left out where their basins were doubtful, and on a slab with covalent bonds between like atoms, where their signs can mislead. Hirshfeld's are on another scale, and are usually several times smaller. ", "in_order": [{"state": "the surface before the step", "is": "a minimum", "lengths_Å": {"Al112–O129": 1.86, "Al112–O133": 1.81}, "stiff_vibrations_per_cm": [1387, 1554], "bonded_neighbours_Å": {"Al112": "O98 1.75, O133 1.81, O115 1.82, O129 1.86, O119 1.91", "O129": "C128 1.27, Al112 1.86", "O133": "C131 1.30, Al112 1.81"}, "bader_charges_e": {"Al112": 2.51, "O129": -1.31, "O133": -1.34}, "hirshfeld_charges_e": {"Al112": 0.5, "O129": -0.2, "O133": -0.22}, "gap_eV": {"r²SCAN+rVV10": 3.44, "HSE06-D3(BJ)": 4.28}, "band_edges_from_the_vacuum_eV": {"r²SCAN+rVV10": {"highest_filled": -5.92, "lowest_empty": -2.49}, "HSE06-D3(BJ)": {"highest_filled": -6.41, "lowest_empty": -2.12}}, "dipole_e_Å": 0.74}, {"state": "the first arriving gas", "is": "a molecule of H₂O", "lengths_Å": {"O141–H142": 0.96}, "stiff_vibrations_per_cm": [1629, 3778, 3882], "bonded_neighbours_Å": {"O141": "H142 0.96, H143 0.96", "H142": "O141 0.96"}, "bader_charges_e": {"O141": -1.25, "H142": 0.62}, "hirshfeld_charges_e": {"O141": -0.31, "H142": 0.15}, "homo_lumo_gap_eV": {"r²SCAN+rVV10": 7.19, "HSE06-D3(BJ)": 7.95}}, {"state": "the second arriving gas", "is": "a molecule of H₂O", "lengths_Å": {"O144–H145": 0.96}, "stiff_vibrations_per_cm": [1629, 3778, 3882], "bonded_neighbours_Å": {"O144": "H145 0.96, H146 0.96", "H145": "O144 0.96"}, "bader_charges_e": {"O144": -1.25, "H145": 0.62}, "hirshfeld_charges_e": {"O144": -0.31, "H145": 0.15}, "homo_lumo_gap_eV": {"r²SCAN+rVV10": 7.19, "HSE06-D3(BJ)": 7.95}}, {"state": "the path's start", "is": "a minimum", "energy_eV": -1.05, "lengths_Å": {"H142–O144": 1.73, "H145–O133": 1.83, "Al112–O141": 2.08, "O144–H145": 0.98, "O141–H142": 0.99, "Al112–O129": 1.85, "Al112–O133": 1.89}, "stiff_vibrations_per_cm": [1390, 1553, 1625, 1687, 3230, 3465, 3786, 3821], "bonded_neighbours_Å": {"Al112": "O98 1.78, O129 1.85, O115 1.89, O133 1.89, O119 1.93, O141 2.08", "O129": "C128 1.27, Al112 1.85", "O133": "C131 1.30, Al112 1.89", "O141": "H143 0.96, H142 0.99, Al112 2.08", "H142": "O141 0.99", "O144": "H146 0.96, H145 0.98", "H145": "O144 0.98"}, "bader_charges_e": {"Al112": 2.53, "O129": -1.31, "O133": -1.32, "O141": -1.35, "H142": 0.69, "O144": -1.33, "H145": 0.68, "sum over the atoms from the gas": -0.01}, "hirshfeld_charges_e": {"Al112": 0.44, "O129": -0.2, "O133": -0.19, "O141": -0.21, "H142": 0.12, "O144": -0.26, "H145": 0.12}, "gap_eV": {"r²SCAN+rVV10": 3.27, "HSE06-D3(BJ)": 4.12}, "dipole_e_Å": 0.88}, {"state": "the path's end", "is": "a minimum", "energy_eV": -0.36, "lengths_Å": {"H142–O144": 1.03, "H145–O133": 1.08, "Al112–O141": 1.83, "O144–H145": 1.41, "O141–H142": 1.57, "Al112–O129": 1.87, "Al112–O133": 2.11}, "bonded_neighbours_Å": {"Al112": "O98 1.80, O141 1.83, O115 1.87, O129 1.87, O119 1.97, O133 2.11", "O129": "C128 1.26, Al112 1.87", "O133": "H145 1.08, C131 1.34, Al112 2.11", "O141": "H143 0.96, Al112 1.83", "H142": "O144 1.03", "O144": "H146 0.97, H142 1.03", "H145": "O133 1.08"}, "hirshfeld_charges_e": {"Al112": 0.44, "O129": -0.18, "O133": -0.11, "O141": -0.35, "H142": 0.11, "O144": -0.23, "H145": 0.12}, "gap_eV": {"r²SCAN+rVV10": 3.54, "HSE06-D3(BJ)": 4.4}, "dipole_e_Å": 0.59}, {"state": "the surface after the step", "is": "a minimum", "lengths_Å": {"Al112–O141": 1.74}, "stiff_vibrations_per_cm": [3824], "bonded_neighbours_Å": {"Al112": "O98 1.73, O141 1.74, O119 1.83, O115 1.87, O106 2.17", "O141": "H143 0.96, Al112 1.74"}, "bader_charges_e": {"Al112": 2.51, "O141": -1.43}, "hirshfeld_charges_e": {"Al112": 0.52, "O141": -0.32}, "gap_eV": {"r²SCAN+rVV10": 3.87, "HSE06-D3(BJ)": 4.73}, "band_edges_from_the_vacuum_eV": {"r²SCAN+rVV10": {"highest_filled": -6.54, "lowest_empty": -2.67}, "HSE06-D3(BJ)": {"highest_filled": -7.05, "lowest_empty": -2.32}}, "dipole_e_Å": 0.69, "other_bonds_since_the_reactants": "O106–Al112 formed"}, {"state": "the first leaving gas", "is": "a molecule of C₅H₈O₂", "lengths_Å": {"H145–O133": 1.03}, "stiff_vibrations_per_cm": [1335, 1554, 1633, 2606], "bonded_neighbours_Å": {"O129": "C128 1.25", "O133": "H145 1.03, C131 1.32", "H145": "O133 1.03"}, "bader_charges_e": {"O129": -1.19, "O133": -1.24, "H145": 0.69}, "hirshfeld_charges_e": {"O129": -0.23, "O133": -0.17, "H145": 0.11}, "homo_lumo_gap_eV": {"r²SCAN+rVV10": 4.07, "HSE06-D3(BJ)": 4.95}}, {"state": "the second leaving gas", "is": "a molecule of H₂O", "lengths_Å": {"H142–O144": 0.96}, "stiff_vibrations_per_cm": [1630, 3777, 3880], "bonded_neighbours_Å": {"H142": "O144 0.96", "O144": "H146 0.96, H142 0.96"}, "bader_charges_e": {"H142": 0.61, "O144": -1.22}, "hirshfeld_charges_e": {"H142": 0.15, "O144": -0.31}, "homo_lumo_gap_eV": {"r²SCAN+rVV10": 7.2, "HSE06-D3(BJ)": 7.96}}]}, "structures": {"about": "Positions in Å of the reacting groups and the atoms that hold them, with the vacuum along +z. The slab is periodic in its plane, so two bonded atoms may be printed a cell apart. The minima and saddles are r²SCAN+rVV10's.", "the path's start": "O98 1.68 11.19 13.94; Al112 1.38 11.30 15.70; O115 3.09 10.74 16.27; O119 2.02 13.12 15.70; C127 -0.42 7.58 16.13; C128 -0.31 9.06 15.93; O129 0.86 9.55 15.95; C130 -1.48 9.82 15.78; C131 -1.47 11.21 15.68; C132 -2.77 11.95 15.71; O133 -0.40 11.93 15.59; H134 -0.25 7.36 17.19; H135 -1.39 7.19 15.83; H136 0.37 7.08 15.56; H137 -2.43 9.32 15.77; H138 -2.88 12.41 16.70; H139 -3.61 11.29 15.53; H140 -2.76 12.76 14.98; O141 1.03 11.64 17.71; H142 0.56 12.50 17.82; H143 1.83 11.70 18.25; O144 -0.44 13.87 17.46; H145 -0.57 13.45 16.58; H146 -0.05 14.73 17.27", "the path's end": "O98 1.65 11.19 13.97; Al112 1.44 11.37 15.75; O115 3.12 10.74 16.28; O119 2.22 13.16 15.52; C127 -0.45 7.63 16.08; C128 -0.35 9.10 15.87; O129 0.80 9.61 15.90; C130 -1.55 9.85 15.73; C131 -1.64 11.20 15.59; C132 -2.93 11.92 15.64; O133 -0.56 11.96 15.37; H134 -0.45 7.43 17.15; H135 -1.37 7.22 15.65; H136 0.42 7.13 15.65; H137 -2.49 9.30 15.76; H138 -2.89 12.69 16.42; H139 -3.75 11.23 15.84; H140 -3.12 12.44 14.70; O141 0.90 11.91 17.42; H142 0.17 13.28 17.25; H143 1.57 11.88 18.10; O144 -0.48 13.94 16.79; H145 -0.67 12.92 15.84; H146 0.05 14.63 16.37"}, "run_times": ["search for the lowest product with the learned potential PET-MAD and D3(BJ), 2 runs (146 to 155 atoms): 733 to 1,562 s each on 16 vCPUs (AMD EPYC).", "first guesses at the step's saddles with the learned potential PET-MAD and D3(BJ), 2 runs (146 to 155 atoms): 667 to 886 s each on 16 vCPUs (AMD EPYC).", "relaxations with a learned potential, and not DFT, 3 runs (128 to 146 atoms): 28 to 89 s each on one shared H100.", "checks of the proposed structures with the learned potential PET-MAD and D3(BJ), 3 runs (146 to 155 atoms): 110 to 458 s each on 8 vCPUs (AMD EPYC, Intel Xeon).", "r²SCAN+rVV10 relaxation in VASP, with the learned potential PET-MAD choosing the steps (112 atoms): 765 s on 16 vCPUs (AMD EPYC).", "r²SCAN+rVV10 single point in VASP, after a rough start in RPBE, 18 runs (112 to 146 atoms): 252 to 3,129 s each on 32 vCPUs (AMD EPYC, Intel Xeon).", "r²SCAN+rVV10 relaxation of a molecule in VASP, with the learned potential PET-MAD choosing the steps, 6 runs (3 to 43 atoms): 77 to 5,948 s each on 8 vCPUs (AMD EPYC, Intel Xeon).", "r²SCAN+rVV10 single point of a molecule in VASP, after a rough start in RPBE, 5 runs (3 to 43 atoms): 86 to 3,876 s each on 8 vCPUs (AMD EPYC, Intel Xeon).", "r²SCAN+rVV10 relaxation in VASP, with the learned potential PET-MAD choosing the steps, 15 runs (128 to 146 atoms): 305 to 2,859 s each on 32 vCPUs (AMD EPYC, Intel Xeon).", "search for the step's paths with the learned potential PET-MAD and D3(BJ) (146 atoms): 5,079 s on 16 vCPUs (Intel Xeon).", "searches for saddles and their ends with a learned potential, and not DFT, 3 runs (146 atoms): 26 to 108 s each on one shared H100.", "turning groups about their bonds, with no energies: 2 s on 4 vCPUs (Intel Xeon).", "r²SCAN+rVV10 search for saddles and their ends in VASP, with the learned potential PET-MAD choosing the steps (146 atoms): 30,051 s on 32 vCPUs (Intel Xeon).", "rev-vdW-DF2 single point in VASP, after a rough start in RPBE, 5 runs (128 to 146 atoms): 540 to 908 s each on 16 vCPUs (AMD EPYC, Intel Xeon).", "RPBE single point in VASP, after a rough start in RPBE, 5 runs (128 to 146 atoms): 377 to 902 s each on 16 vCPUs (AMD EPYC, Intel Xeon).", "HSE06-D3(BJ) single point in VASP, after a rough start in RPBE, 5 runs (128 to 146 atoms): 515 to 1,410 s each on 32 vCPUs (AMD EPYC, Intel Xeon).", "rev-vdW-DF2 single point of a molecule in VASP, after a rough start in RPBE, 3 runs (3 to 15 atoms): 30 to 189 s each on 8 vCPUs (AMD EPYC, Intel Xeon).", "RPBE single point of a molecule in VASP, after a rough start in RPBE, 3 runs (3 to 15 atoms): 11 to 95 s each on 8 vCPUs (AMD EPYC, Intel Xeon).", "HSE06-D3(BJ) single point of a molecule in VASP, after a rough start in RPBE, 3 runs (3 to 15 atoms): 20 to 40 s each on 8 vCPUs (AMD EPYC, Intel Xeon).", "r²SCAN+rVV10 force constants by finite differences in VASP, 4 runs (128 to 146 atoms): 2,307 to 8,242 s each on 32 vCPUs (AMD EPYC, Intel Xeon).", "r²SCAN+rVV10 force constants by finite differences in VASP, 3 runs (3 to 15 atoms): 363 to 1,525 s each on 8 vCPUs (AMD EPYC, Intel Xeon)."]}